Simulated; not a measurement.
{"formula": "Ni3Au2Zn4", "space_group": "C2/m", "property": "relaxed structure and formation energy", "method": {"name": "r²SCAN", "program": "our DFT code", "known_error": "On alloys and other crystals with few anions or none in our tests, it missed measured formation enthalpies by 0.05 eV per atom and volumes by 1.5% on average. Its competing phases and elements may have used any of our builds. Put on one zero, their energies agreed within 0.13 meV per atom in nine of ten, but about one magnetic run in fifty ended in another state."}, "notes": ["A learned potential took the relaxation's first steps, and DFT finished it. No distortion of lower symmetry was looked for, except any that an order of spins or orbitals brings, so the crystal may be unstable against one.", "The values with spin–orbit coupling rest on a further run, with no atom moved. All the others leave it out. In our tests on six compounds, our DFT code and VASP differed by 0.01 eV per atom on average in the coupling's effect on the formation energy.", "The hull is built from a list of measured and predicted phases of these elements, in the same method. Most of those were relaxed by a learned potential and then loosely by DFT, which in a few left the potential's cell as it was.", "In our tests the cohesive energies of 22 transition metals missed by 0.4 eV per atom on average, and a compound carries its elements' errors in proportion.", "The states at the Fermi level are averaged over about 0.1 eV.", "A label such as Ni1 counts that element's sites, in the structure's order.", "The formation energy is relative to ferromagnetic fcc Ni, fcc Au and hcp Zn.", "Our list of phases has no other structure of this formula, so none was compared."], "values": {"formation_energy_eV_per_atom": -0.162, "energy_above_hull_meV_per_atom": 66, "cohesive_energy_eV_per_atom": 3.13, "band_gap_eV": 0.0, "states_at_fermi_level_per_eV_per_atom": 0.42, "unenhanced_sommerfeld_coefficient_mJ_per_K2_per_mol_of_atoms": 0.99, "density_g_per_cm3": 11.61, "volume_Å3_per_atom": 13.21, "magnetic_order": "none", "formation_energy_with_spin_orbit_eV_per_atom": -0.175, "band_gap_with_spin_orbit_eV": 0.0, "states_at_fermi_level_with_spin_orbit_per_eV_per_atom": 0.43, "dimensions_of_bonding": 3, "is_polar": false, "nearest_neighbours_Å": {"Zn–Zn": 2.45, "Ni–Zn": 2.55, "Au–Zn": 2.62}, "neighbours": {"Ni1": "8 Zn (4 at 2.60, 2 at 2.66 and 2 at 2.74 Å) and 4 Au at 2.74 Å [cuboctahedron]", "Ni2": "6 Zn (1 at 2.55, 3 at 2.59 and 2 at 2.62 Å), 3 Ni (1 at 2.55 and 2 at 2.71 Å) and 3 Au (1 at 2.69 and 2 at 2.70 Å) [cuboctahedron]", "Au": "7 Zn at 2.62 to 2.71 Å and 5 Ni (1 at 2.69, 2 at 2.70 and 2 at 2.74 Å) [cuboctahedron]", "Zn1": "3 Zn (1 at 2.45 and 2 at 2.81 Å), 6 Ni at 2.55 to 2.74 Å and 3 Au (2 at 2.63 and 1 at 2.71 Å) [cuboctahedron]", "Zn2": "4 Ni (1 at 2.59, 2 at 2.60 and 1 at 2.66 Å), 4 Au (3 at 2.62 and 1 at 2.64 Å) and 4 Zn (2 at 2.76 and 2 at 2.81 Å) [cuboctahedron]"}, "shortest_distances_of_other_pairs_Å": {"Au–Au": 3.83}, "lowest_mixture_of_other_formulas": [{"formula": "NiZn", "space_group": "P4/mmm", "share_of_atoms": 0.667, "formation_energy_eV_per_atom": -0.254, "structure_is_from": "the Materials Project"}, {"formula": "Au5Zn3", "space_group": "Ibam", "share_of_atoms": 0.222, "formation_energy_eV_per_atom": -0.192, "structure_is_from": "the Materials Project"}, {"formula": "Au3Zn", "space_group": "Cmce", "share_of_atoms": 0.111, "formation_energy_eV_per_atom": -0.149, "structure_is_from": "the Materials Project"}], "energy_above_that_mixture_meV_per_atom": 66}, "structure": {"cell": {"a": 8.096, "b": 3.829, "c": 7.917, "beta": 104.33}, "sites": [["Ni", "2a", 0, 0, 0], ["Ni", "4i", 0.3388, 0, 0.4397], ["Au", "4i", 0.3294, 0, 0.7766], ["Zn", "4i", 0.0142, 0, 0.3495], ["Zn", "4i", 0.3379, 0, 0.1127]], "relaxed_in": "r²SCAN", "before_relaxation": {"source": "a calculated one from the Alexandria database", "space_group": "C2/m", "cell": {"a": 8.215, "b": 3.908, "c": 7.984, "beta": 104.37}, "sites": [["Ni", "2a", 0, 0, 0], ["Ni", "4i", 0.3391, 0, 0.4395], ["Au", "4i", 0.3288, 0, 0.776], ["Zn", "4i", 0.0146, 0, 0.3488], ["Zn", "4i", 0.3378, 0, 0.1128]]}}, "notes_on_the_results": {"notes": ["No lower state came from starting with parallel or opposed spins."]}, "run_times": {"relaxation_and_ground_state": ["The learned potential PET-OMat, first guess at the structure, which DFT may not use (9 atoms): 10 s on 4 vCPUs (AMD EPYC).", "Our DFT code, r²SCAN single point, 5 runs (9 atoms): from 12 s (72 k-points, spin-polarised) to 17 s (320 k-points, light settings) on 4 vCPUs (AMD EPYC), summing to 74 s.", "Our DFT code, r²SCAN single point, 9 runs: from 6 s (9 atoms, 288 k-points, spin-polarised, light settings) to 28 s (18 atoms, 150 k-points, spin-polarised, light settings) on 16 vCPUs (AMD EPYC), summing to 2.2 min.", "Our DFT code, r²SCAN relaxation, 2 runs (9 atoms): 15 s (300 k-points, 6 steps) and 17 s (768 k-points, 5 steps) on 16 vCPUs (AMD EPYC).", "Our DFT code, r²SCAN single point with band energies (9 atoms, 384 k-points, bands at 546 k-points): 17 s on 16 vCPUs (AMD EPYC).", "Our DFT code, r²SCAN single point with density of states (9 atoms, 192 k-points, 1,536-point k-mesh for the density of states): 11 s on 16 vCPUs (AMD EPYC).", "Our DFT code, r²SCAN+SOC single point with density of states (9 atoms, 192 k-points, 1,536-point k-mesh for the density of states): 56 s on 16 vCPUs (AMD EPYC).", "Together these used 72 vCPU-minutes."]}}